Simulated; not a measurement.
{"formula": "Ca3Au3Si", "space_group": "C2/m", "property": "orbital make-up of the electronic states", "method": {"name": "r²SCAN, with Löwdin's projections of the states", "program": "our DFT code", "known_error": "In our tests on 61 crystals, our DFT code and VASP agreed within 0.05 eV on a centre and 1 point on a share nine times in ten, but another choice of orbitals often changes a share by 10 to 60% of itself, and typically moves a centre by 0.1 eV, or by 0.3 for an early metal's d and 0.7 for a metal's p."}, "notes": ["Our DFT code projects the states on free atoms' orbitals, made orthogonal by Löwdin's method, and our own script averages over energy, so counts and shares are approximate.", "A shell's centre is the mean energy of the middle 80% of its filled states, over all its element's atoms, and its marks are the means around their 10% and 90% points. Its count includes its share of the bonds, so a formally empty shell has one too.", "Energies are from the Fermi level, and states are counted down to −12 eV, or −17 for Si 3p. A shell may have gaps between its marks, so its centre is a mean and needn't be a level. Weight in a distant band can pull a mark far out, and the centre too.", "Densities of states are of both spins, and are converged to about 5%, except beside narrow peaks and in dips. Those at the Fermi level are averaged over about 0.1 eV, so beside a steep edge they take in its tail.", "The rest of the states lies in shells that aren't named, such as most elements' outer s, or in no orbital, as between the atoms. Most metals' empty p shells aren't projected on, so their neighbours' counts and shares take in part of that weight.", "The empty d shell of Ca is projected on for the shares, and not for the counts.", "The d shell of Ca is wide enough to take in part of the neighbours' states, so its weight at the Fermi level can be too high.", "These states are calculated without spin–orbit coupling, which would split Au 5d."], "values": {"filled_shells": {"Au 5d": {"electrons_per_atom": 9.8, "centre_eV": -4.95, "lower_mark_eV": -5.9, "upper_mark_eV": -3.8}, "Si 3p": {"electrons_per_atom": 3.6, "centre_eV": -2.94, "lower_mark_eV": -6.2, "upper_mark_eV": -0.4}}, "states_at_the_fermi_level_per_eV_per_atom": 0.44, "mean_states_per_eV_per_atom_in_ranges_from_the_fermi_level": {"−1.5 to 0 eV": 0.4, "−0.3 to 0 eV": 0.44, "0 to 0.3 eV": 0.49, "0 to 1.5 eV": 0.51}, "shares_at_the_fermi_level_percent": {"Ca 3d": 36, "Si 3p": 22, "Au 5d": 7, "the rest": 35}, "states_at_the_fermi_level_per_eV_per_atom_of_its_element": {"Ca 3d": 0.37, "Au 5d": 0.071, "Si 3p": 0.68}}, "structure": {"cell": {"a": 10.823, "b": 4.261, "c": 15.104, "beta": 109.61}, "sites": [["Ca", "4i", 0.0287, 0, 0.3902], ["Ca", "4i", 0.1032, 0, 0.9196], ["Ca", "4i", 0.2505, 0, 0.2341], ["Au", "4i", 0.3517, 0, 0.4554], ["Au", "4i", 0.3839, 0, 0.9217], ["Au", "4i", 0.459, 0, 0.7589], ["Si", "4i", 0.2602, 0, 0.606]], "relaxed_in": "r²SCAN", "starting_structure": "a calculated one from the Alexandria database"}, "ground_state": {"method": "r²SCAN", "program": "our DFT code", "energy_above_hull_meV_per_atom": 52, "magnetic_order": "none"}, "notes_on_the_results": {"notes": ["Within 1.5 eV of the Fermi level the density of states, per eV and atom and averaged over about 0.1 eV, is highest (0.62) at +0.80 eV. Within 1.5 eV of the Fermi level it is lowest (0.25) at −1.15 eV."]}, "run_times": {"this_property": ["Our DFT code, r²SCAN single point with density of states, 2 runs (14 atoms, 9×9×9 k-mesh, 17×17×17 k-mesh for the density of states): 3.2 to 4.0 min each on 16 vCPUs (AMD EPYC).", "Of these, the runs added for the analysis of the shells (methods run: r²SCAN) used 51 vCPU-minutes.", "Of these, the runs added for the analysis of the Fermi level (methods run: r²SCAN) used 64 vCPU-minutes.", "A calculation may also rest on runs that weren't added for it."]}}